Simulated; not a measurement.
{"formula": "Ca2BiO2(AsO4)", "space_group": "Cmc2_1", "property": "point defect", "of": {"defect": "interstitial H"}, "method": {"name": "r²SCAN supercell at one k-point, searched from several starting structures in PBEsol, corrected for its size, and set against HSE06's band edges", "program": "VASP 6.6.1, with our DFT code for the band edges and the permittivity, and pydefect 0.10.1 for the correction", "known_error": "Hydrogen's levels were 0.07 eV from measured ones on average in eight semiconductors, though in wide gaps it came out deep where a shallow state is also seen; formation energies were 0.5 eV off for Schottky and Frenkel pairs, nearly all in halides, and a like calculation of neutral oxygen vacancies was 0.8 eV off."}, "notes": ["Charges from +1 to −1 were calculated, in a supercell of 80 atoms whose images lie 10.5 Å apart. There, at one mean-value k-point, away from Γ, VASP relaxed twelve defect structures with PBEsol, and then, with r²SCAN, the best at each charge that the defect held. A relaxation stops, often at its first step in the second functional, once it is predicted to gain under 4 meV more in the first or 8 meV in the second, and that gain is counted. One that runs out of steps may have up to 50 meV left. The size correction (after Kumagai and Oba) uses a static permittivity of 9.8 to 14.9 by axis.", "Only its likeliest places were calculated, so a lower one may have been missed. Only the nearest neighbours are listed, so longer bonds may be left out. In such a compound of Bi, HSE06's gap may be too wide as well as too narrow, and the levels' depths err with it. The edges' error also passes into the formation energies of charged states, and of those with a shallow or localised carrier.", "The remaining notes are on the crystal's structure and ground state.", "With spin–orbit coupling a gap in r²SCAN is usually too narrow, so it needn't be nearer the real one than the gap without."], "structure": {"cell": {"a": 8.872, "b": 11.927, "c": 5.553}, "sites": [["Ca", "8b", 0.1973, 0.1061, 0], ["Bi", "4a", 0, 0.4099, 0.0096], ["As", "4a", 0, 0.1821, 0.4561], ["O", "4a", 0, 0.0522, 0.3276], ["O", "4a", 0, 0.1823, 0.7599], ["O", "8b", 0.1523, 0.4977, 0.7498], ["O", "8b", 0.1566, 0.2447, 0.344]], "relaxed_in": "r²SCAN", "starting_structure": "a measured one from the Crystallography Open Database"}, "values": {"host_band_gap_eV": 4.53, "stable_charges": [1, -1], "transition_levels": [{"charges": "+1/-1", "above_valence_band_eV": 2.95, "below_conduction_band_eV": 1.58}], "formation_energy_with_fermi_level_at_valence_band_top_eV": {"+1": -1.13, "0": 2.4, "-1": 4.76}, "formation_energy_with_fermi_level_in_mid_gap_eV": 1.13, "growth_for_these_energies": {"favours_the_defect": "most", "chemical_potentials_from_elements_at_0_K_eV": {"H": -0.71}, "in_equilibrium_with": ["H₂ gas at 1000 K and 1 bar"]}}, "ground_state": {"method": "r²SCAN", "program": "our DFT code", "energy_above_hull_meV_per_atom": 0, "magnetic_order": "none"}, "notes_on_the_results": {"notes": ["Aligned by the mean electrostatic potential, HSE06's valence-band top lies 0.47 eV below r²SCAN's, and its conduction-band bottom 0.28 eV above r²SCAN's, whose gap is 3.78 eV with the supercell's settings. These values leave out spin–orbit coupling, which narrows the ground state's gap by 0.35 eV. Unless it is said below, a deep level stays put while those edges move, so its depth changes by that edge's shift.", "The level (+1/−1) takes more than one electron at once (negative U), and there the charge 0 lies 0.59 eV higher.", "At a charge of +1, it has 1 O at 0.99 Å. At a charge of −1, it has 1 As at 1.59 Å and 1 Ca at 2.29 Å.", "H₂ is taken as no richer than at 1000 K and 1 bar, and all else is at 0 K. Steam and hydrogen's other gaseous compounds are counted only as solids at 0 K, so in a crystal that hydrogen reduces easily the true formation energy is higher. With the Fermi level less than 1.13 eV above the valence-band top its energy is below zero, so it would form until it had pushed the Fermi level back.", "The remaining notes are on the crystal's structure and ground state.", "Without spin–orbit coupling, a wide gap in r²SCAN of an oxide of Bi is typically within about 10% of the measured edge of absorption."]}, "run_times": {"this_property": ["Our DFT code, r²SCAN single point (20 atoms, 36 k-points): 14 s on 4 vCPUs (AMD EPYC).", "Our DFT code, HSE06 single point with band energies (20 atoms, 36 k-points, bands at 2 k-points): 82 s on 16 vCPUs (AMD EPYC).", "Our DFT code, r²SCAN single point with band energies (20 atoms, 64 k-points, bands at 4 k-points): 23 s on 4 vCPUs (AMD EPYC).", "Our DFT code, r²SCAN DFPT Γ-point phonons, permittivity and Born charges with their ground state (20 atoms, 36 k-points, further k-points of its own for the field's response): 98 s on 4 vCPUs (AMD EPYC 9R45).", "pydefect, finite-size charge corrections, 12 runs: 2 to 3 s each on 4 vCPUs, summing to 26 s.", "Its runs, timed or not, include those on the perfect crystal, and any on an element, but not those behind its hull of competing phases."]}}